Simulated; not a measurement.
{"material": "amorphous Si₃₅Hf₃₄La₃₁ oxynitride with 29% N", "nominal_atomic_percent": {"Hf": 13.02, "La": 11.87, "N": 17.89, "O": 43.81, "Si": 13.4}, "how_its_cells_were_made": "The learned potential PET-MAD-S 1.6 cooled 6 melts of about 100 atoms (starting temperature 4100 to 4500 K) at 91 to 99 K/ps, with its pressure corrected to DFT's, to 45% of their starting temperature, and then to 300 K in a few ps. VASP, in r²SCAN+rVV10 without spin, then relaxed each glass's atoms and volume at 0 K. Springs kept the hot anions from pairing. So fast a quench leaves more disorder than a real glass has, and the composition may really crystallise or unmix.", "cell": "Number 5 of 6. One cell's values scatter about the glass's.", "atoms_in_the_cell": {"Hf": 13, "La": 12, "N": 18, "O": 43, "Si": 13}, "structure": {"method": "A learned potential's quench, last relaxed in r²SCAN+rVV10 by our DFT code.", "cubic_cell_side_angstrom": 11.086, "positions_angstrom": {"Hf": [[9.33, 5.86, 0.64], [3.04, 3.41, 6.09], [4.09, 3.63, 10.31], [2.86, 9.17, 6.69], [10.3, 2.75, 6.82], [8.77, 6.44, 8.18], [0.23, 10.57, 8.99], [6.99, 10.94, 2.79], [8.51, 0.35, 7.67], [4.77, 1.37, 4.35], [6.5, 1.33, 10.46], [3.3, 7.56, 9.47], [5.63, 7.42, 6.88]], "La": [[10.49, 9.56, 5.67], [3.89, 10.58, 0.91], [1.18, 4.51, 9.06], [8.26, 6.87, 4.1], [10.62, 1.1, 2.3], [6.9, 3.51, 2.09], [3.99, 0.75, 8.24], [4.81, 6.43, 1.28], [6.72, 3.36, 7.18], [1.39, 7.09, 3.03], [2.8, 3.43, 2.3], [7.79, 8.88, 10.37]], "N": [[4.85, 3.98, 1.05], [3.44, 10.92, 3.65], [8.23, 10.0, 6.41], [3.51, 7.14, 7.36], [4.53, 1.34, 10.42], [8.05, 2.8, 10.92], [9.79, 4.72, 7.08], [9.68, 7.19, 9.87], [8.32, 1.46, 3.21], [2.11, 3.24, 10.81], [6.17, 11.0, 4.72], [8.39, 1.92, 6.26], [10.77, 1.66, 11.04], [7.01, 7.41, 8.34], [2.62, 2.12, 4.53], [7.35, 5.5, 0.27], [7.24, 3.7, 4.64], [10.78, 5.65, 4.47]], "O": [[4.77, 2.13, 6.34], [9.92, 3.08, 4.58], [4.39, 8.37, 10.9], [2.55, 11.07, 6.15], [2.88, 5.69, 2.18], [10.44, 8.44, 3.37], [9.71, 2.5, 8.75], [9.2, 4.88, 2.52], [1.69, 7.83, 5.47], [6.74, 10.79, 0.52], [9.67, 7.2, 6.35], [4.64, 3.73, 4.22], [8.13, 9.32, 3.43], [9.5, 10.23, 1.39], [0.85, 9.33, 7.54], [0.1, 6.96, 0.9], [3.07, 8.56, 2.49], [3.83, 5.7, 10.03], [6.19, 5.78, 3.35], [5.4, 9.44, 2.59], [10.54, 0.49, 7.27], [1.4, 6.92, 9.71], [9.25, 10.36, 9.3], [0.52, 9.21, 10.47], [6.73, 8.14, 5.33], [1.16, 3.13, 6.84], [0.64, 0.06, 4.24], [3.4, 3.47, 8.16], [8.62, 7.68, 1.56], [5.55, 1.4, 2.48], [6.03, 3.45, 9.54], [1.92, 0.97, 1.19], [0.39, 3.57, 2.59], [6.7, 0.87, 8.56], [7.93, 4.73, 8.81], [2.8, 5.3, 5.37], [3.27, 9.54, 8.63], [10.21, 4.35, 10.61], [0.95, 6.03, 7.03], [4.08, 8.61, 5.0], [5.81, 5.48, 6.02], [1.71, 0.77, 9.53], [5.44, 9.56, 6.98]], "Si": [[6.65, 9.79, 5.81], [8.33, 2.39, 4.63], [9.31, 8.97, 2.34], [0.15, 7.64, 10.49], [2.17, 0.5, 4.59], [1.39, 1.71, 10.9], [2.33, 6.53, 6.28], [4.06, 9.32, 3.56], [10.42, 4.31, 3.53], [10.63, 5.82, 6.13], [7.31, 4.26, 10.22], [9.7, 2.76, 10.38], [5.88, 4.72, 4.56]]}}, "density": {"method": "The volume that VASP's r²SCAN+rVV10 gave after the learned potential's quench.", "known_error": "It was 4% from the measured density (root mean square) in 45 oxide glasses and dense films.", "g_per_cm3": 6.45}, "thermal_conductivity": {"method": "Calculated by the harmonic theory of Allen and Feldman, in r²SCAN+rVV10 without spin, by our plane-wave PAW DFT code. That relaxed the cell's atoms again at its volume, to 0.003 eV/Å, and found its force constants by perturbation theory, at 500 eV and Γ. They were interpolated to 4×4×4 wavevectors, with the long-ranged forces of the Born charges. A mode's diffusivity sums its couplings to the others by the heat flux, and we gave that sum's delta function a Gaussian's standard deviation of 1.2 meV, which is four spacings of the lower half of the modes. The modes have Bose–Einstein statistics, and the structure is frozen at every temperature. Anharmonicity, the long free paths of sound waves, any electrons' heat and a film's interfaces are left out.", "known_error": "It usually reads low, and it failed its check on films. For about 55 bulk oxide glasses at room temperature, it gave a median 0.8 of the measured value, and 0.65 to 1.1 for eight in ten. About a quarter of those were measured as diffusivities, which we multiplied by our own heat capacities. For 19 oxide and nitride films the median was 0.8 too, but that range was 0.5 to 1.6, and it predicted the changes between one laboratory's films no better than assuming none. In–Zn and In–Ga–Zn oxides read 0.45 to 0.75, and no oxide of Hf or Zr could be checked. Other temperatures are nearly unchecked, and the cold values can be much lower still, as Si₃N₄'s was at 100 K.", "cautions": ["Some of these results are doubtful; see the notes after them."], "at_300_k_w_per_m_k": 0.65, "along_x_y_and_z_at_300_k_w_per_m_k": [0.689, 0.64, 0.62], "by_temperature_w_per_m_k": {"100 K": 0.361, "150 K": 0.468, "200 K": 0.548, "250 K": 0.606, "300 K": 0.65, "400 K": 0.706, "500 K": 0.739, "600 K": 0.76}, "notes_on_the_results": {"cautions": ["In this cell, some interpolated modes away from Γ are imaginary, and are left out."]}}, "dielectric_response": {"method": "Perturbation theory in r²SCAN+rVV10 by our DFT code, on a shifted 2×2×2 mesh, with the ions' part from the harmonic modes at Γ. One soft mode can dominate that part in a cell.", "known_error": "These weren't themselves checked against measurements. In 356 oxide cells both constants were a median 2% above those of a method in VASP, whose static constant erred by about 25% against measured oxides. That one was 1.6 to 1.8 times too high for five of nine films with much La or Zr, and only 0.4 to 0.6 of the four highest measured constants, those of Nb₂O₅, SrTa₂O₆, LaLuO₃ and a bismuth borate.", "electronic_dielectric_constant": 4.31, "static_dielectric_constant": 19.1, "mean_born_charges_e": {"Hf": 4.54, "La": 4.15, "N": -2.79, "O": -2.36, "Si": 3.29}}, "run_times": ["r²SCAN+rVV10 relaxation, perturbation theory with a field and Allen–Feldman sums in our DFT code (99 atoms): 630 s on 16 vCPUs (AMD EPYC)."]}